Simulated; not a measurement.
{"formula": "Mn2AtBr3", "space_group": "P-3m1", "property": "altermagnetism and spin splitting", "method": {"name": "r²SCAN+U+rVV10 (U = 1.7 eV on Mn)", "program": "dft", "known_error": "Its classing of a given order agreed with a second analysis for all 137 antiferromagnets in our tests, so it is as sure as the calculated order and structure."}, "notes": ["These values belong to the calculated collinear order, which may well not be the real one, and another order would have others.", "The values leave out spin–orbit coupling.", "The remaining notes are on the crystal's structure and ground state.", "Nearly all the compounds of At from which the hull is built are copies of like elements' compounds, so a missing competing phase is likelier than usual.", "Spin–orbit coupling, left out unless a result names it, is strong in At. In our r²SCAN tests it raised four astatides' formation energies by 0.2 eV per At atom, lowered KAtF₄'s by as much, and narrowed the astatides' gaps by up to 0.9 eV.", "In our tests on five chlorides and bromides, the gap in r²SCAN with a U was up to 1.5 eV too narrow.", "With spin–orbit coupling a gap in r²SCAN+U+rVV10 is usually too narrow, so it needn't be nearer the real one than the gap without.", "r²SCAN+U+rVV10 can choose the wrong magnetic order, or give one to a crystal that really has none."], "caution": "The crystal's structure or ground state is in some doubt; see the notes after the results.", "structure": {"cell": {"a": 7.909, "c": 6.603}, "sites": [["Mn", "1a", 0, 0, 0], ["Mn", "3e", 0.5, 0, 0], ["At", "2d", "1/3", "2/3", 0.2845], ["Br", "6i", 0.1664, 0.8336, 0.7766]], "relaxed_in": "r²SCAN+U+rVV10 (U = 1.7 eV on Mn)", "starting_structure": "a guess, made by putting other elements into another crystal's structure, with its cell estimated from like compounds, by learned potentials and a fit to DFT's volumes"}, "values": {"is_altermagnet": false, "largest_spin_moment_within_a_sphere_μB": 4.58}, "ground_state": {"method": "r²SCAN+U+rVV10", "program": "dft", "energy_above_hull_meV_per_atom": 0, "magnetic_order": "antiferromagnetic"}, "notes_on_the_results": {"notes": ["In the calculated order, spins are parallel out to 3.95 Å, and opposed in all of the Mn1–Mn1 pairs at 6.60 Å and in all of the Mn2–Mn2 pairs at 6.60 Å. An element's sites are numbered as they come in the structure. The real crystal's pattern can be another.", "It isn't an altermagnet, since a translation takes one spin's atoms to the other's, which makes the two spins' bands the same at every k-point. None of the orders that were searched is one.", "The remaining notes are on the crystal's structure and ground state.", "The ground state's band edges weren't searched for again with spin–orbit coupling, so its gap with that may be too wide."]}}